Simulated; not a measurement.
{"formula": "Li5AuO4", "space_group": "C2/m", "property": "orbital make-up of the electronic states", "method": {"name": "r²SCAN, with Löwdin's projections of the states", "program": "our DFT code", "known_error": "In our tests on 61 crystals, our DFT code and VASP agreed within 0.05 eV on a centre and 1 point on a share nine times in ten, but another choice of orbitals often changes a share by 10 to 60% of itself, and typically moves a centre by 0.1 eV, or by 0.3 for an early metal's d and 0.7 for a metal's p."}, "notes": ["Our DFT code projects the states on free atoms' orbitals, made orthogonal by Löwdin's method, and our own script averages over energy, so counts and shares are approximate.", "A shell's centre is the mean energy of the middle 80% of its filled states, over all its element's atoms, and its marks are the means around their 10% and 90% points. Its count includes its share of the bonds, so a formally empty shell has one too.", "What a shell has below the lowest energy that is counted, as in the 2s bands of N, O and F, is left out, so its count can be short.", "Energies are from the valence-band top, and states are counted down to −12 eV. A shell may have gaps between its marks, so its centre is a mean and needn't be a level. Weight in a distant band can pull a mark far out, and the centre too.", "The shares of the highest filled and the lowest empty state are means over any states that are degenerate with them. Those within 0.3 eV can differ, since a flatter band nearby can outweigh that state.", "The rest of the states lies in shells that aren't named, such as most elements' outer s, or in no orbital, as between the atoms. Most metals' empty p shells aren't projected on, so their neighbours' counts and shares take in part of that weight.", "These states are calculated without spin–orbit coupling, which would split Au 5d.", "The remaining notes are on the crystal's structure and ground state.", "In our tests on compounds of Rh, Ir, Pd, Pt or Au with oxygen or a halogen, the gap in r²SCAN was typically 30 to 50% narrower than HSE06's, which may itself be too wide."], "values": {"filled_shells": {"Au 5d": {"electrons_per_atom": 8.8, "centre_eV": -4.02, "lower_mark_eV": -5.7, "upper_mark_eV": -0.6}, "O 2p": {"electrons_per_atom": 5.3, "centre_eV": -2.17, "lower_mark_eV": -5.1, "upper_mark_eV": -0.5}}, "shares_within_0.3_eV_of_the_valence_band_top_percent": {"O 2p": 72, "Au 5d": 25, "the rest": 3}, "shares_within_0.3_eV_of_the_conduction_band_bottom_percent": {"O 2p": 48, "Au 5d": 40, "the rest": 13}, "shares_of_the_highest_filled_state_percent": {"O 2p": 72, "Au 5d": 26, "the rest": 2}, "shares_of_the_lowest_empty_state_percent": {"O 2p": 44, "Au 5d": 41, "the rest": 15}}, "structure": {"cell": {"a": 4.69, "b": 9.443, "c": 4.686, "beta": 102.51}, "sites": [["Li", "2a", 0, 0, 0], ["Li", "4g", 0, 0.2806, 0], ["Li", "4h", 0, 0.2092, 0.5], ["Au", "2d", 0, 0.5, 0.5], ["O", "8j", 0.2442, 0.3526, 0.7498]], "relaxed_in": "r²SCAN", "starting_structure": "a calculated one from the Materials Project"}, "ground_state": {"method": "r²SCAN", "program": "our DFT code", "energy_above_hull_meV_per_atom": 0, "magnetic_order": "none"}, "run_times": {"this_property": ["Our DFT code, r²SCAN single point with density of states (10 atoms, 6×6×6 k-mesh, 2,352-point k-mesh for the density of states): 13 s on 16 vCPUs (AMD EPYC)."]}}